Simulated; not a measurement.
{"series": "The ions of TiF₃₋ₙClₙ, in the gas", "what_changes": "the number of F ligands that Cl replaces, n", "about": "These values are gathered from the members' own records, and the series may have further members that aren't given here. A pair of members is compared in the methods that have both. The methods disagree on it if two put it in opposite orders, each by more than any stated margin, and it's otherwise too close to tell if one is within that margin. Signs are counted likewise. A percentage is null where the mean size is within the margin. Agreement between methods doesn't show that they're right.", "quantities": [{"quantity": "the vertical ionisation energy, in eV", "methods_and_checks": ["Single points in PySCF, in a triple-zeta basis with diffuse functions (quadruple zeta for CCSD(T)), on ωB97X-D3(BJ) structures, with a shared spin–orbit shift and, unless the value is vertical, zero-point energy. A member may never have been made. The check that follows covers only the members that are marked as within it. On 24 measured vertical ionisation energies of transition metals' compounds (d⁰ and d¹⁰ halides and oxides, metallocenes and two carbonyls), ωB97M-V is off by a mean of 0.22 eV (2.3%), which passes the limit of 5% that was set beforehand, as do its trends."], "members": [{"member": "TiF3", "note": "It's within the check. CCSD(T) is unsure, since its triples move it by 0.66 eV for this value.", "ωB97M-V": 9.87, "PBE0-D3(BJ)": 9.79, "r²SCAN-D4": 9.41, "B2GP-PLYP-D3(BJ)": 9.7, "CCSD(T)": 9.76}, {"member": "TiF2Cl", "note": "It's within the check. CCSD(T) is unsure, since its triples move it by 0.72 eV for this value.", "ωB97M-V": 9.73, "PBE0-D3(BJ)": 9.59, "r²SCAN-D4": 9.21, "B2GP-PLYP-D3(BJ)": 9.46, "CCSD(T)": 9.54}, {"member": "TiFCl2", "note": "It's within the check. CCSD(T) is unsure, since its triples move it by 0.78 eV for this value.", "ωB97M-V": 9.59, "PBE0-D3(BJ)": 9.41, "r²SCAN-D4": 9.04, "B2GP-PLYP-D3(BJ)": 9.22, "CCSD(T)": 9.33}, {"member": "TiCl3", "note": "It's within the check. CCSD(T) is unsure, since its triples move it by 0.82 eV for this value.", "ωB97M-V": 9.45, "PBE0-D3(BJ)": 9.24, "r²SCAN-D4": 8.87, "B2GP-PLYP-D3(BJ)": 8.96, "CCSD(T)": 9.1}], "agreement": {"margin": 0.05, "all methods": {"on_each_member's_sign": {"agree": 4, "disagree": 0}, "on_each_pair's_order": {"agree": 6, "disagree": 0}}, "PBE0-D3(BJ) against ωB97M-V": {"on_each_member's_sign": {"agree": 4, "disagree": 0}, "on_each_pair's_order": {"agree": 6, "disagree": 0}, "mean_difference": -0.152, "mean_absolute_difference_as_percent_of_the_mean_size": 1.6, "mean_absolute_difference_in_changes_between_members_as_percent_of_their_mean_size": 30.7}, "r²SCAN-D4 against ωB97M-V": {"on_each_member's_sign": {"agree": 4, "disagree": 0}, "on_each_pair's_order": {"agree": 6, "disagree": 0}, "mean_difference": -0.527, "mean_absolute_difference_as_percent_of_the_mean_size": 5.5, "mean_absolute_difference_in_changes_between_members_as_percent_of_their_mean_size": 27.9}, "B2GP-PLYP-D3(BJ) against ωB97M-V": {"on_each_member's_sign": {"agree": 4, "disagree": 0}, "on_each_pair's_order": {"agree": 6, "disagree": 0}, "mean_difference": -0.325, "mean_absolute_difference_as_percent_of_the_mean_size": 3.4, "mean_absolute_difference_in_changes_between_members_as_percent_of_their_mean_size": 75.7}, "CCSD(T) against ωB97M-V": {"on_each_member's_sign": {"agree": 4, "disagree": 0}, "on_each_pair's_order": {"agree": 6, "disagree": 0}, "mean_difference": -0.228, "mean_absolute_difference_as_percent_of_the_mean_size": 2.4, "mean_absolute_difference_in_changes_between_members_as_percent_of_their_mean_size": 56.4}}}, {"quantity": "the adiabatic ionisation energy, in eV", "methods_and_checks": ["Single points in PySCF, in a triple-zeta basis with diffuse functions (quadruple zeta for CCSD(T)), on ωB97X-D3(BJ) structures, with a shared spin–orbit shift and, unless the value is vertical, zero-point energy. A member may never have been made. Each ion has the lowest form that any start reached. Other isomers weren't searched for, and may lie lower. The check that follows covers only the members that are marked as within it. On 23 measured adiabatic ionisation energies of transition metals' compounds (small oxides, carbonyls, Cp compounds and three monofluorides), ωB97M-V is off by a mean of 0.22 eV (2.9%), which passes the limit of 5% that was set beforehand, as do its trends."], "members": [{"member": "TiF3", "ωB97M-V": 9.47, "PBE0-D3(BJ)": 9.37, "r²SCAN-D4": 9.05, "B2GP-PLYP-D3(BJ)": 9.36, "CCSD(T)": 9.4}, {"member": "TiF2Cl", "note": "CCSD(T) is unsure, since its triples move it by 0.60 eV for this value.", "ωB97M-V": 9.39, "PBE0-D3(BJ)": 9.25, "r²SCAN-D4": 8.92, "B2GP-PLYP-D3(BJ)": 9.19, "CCSD(T)": 9.25}, {"member": "TiFCl2", "note": "CCSD(T) is unsure, since its triples move it by 0.67 eV for this value.", "ωB97M-V": 9.3, "PBE0-D3(BJ)": 9.12, "r²SCAN-D4": 8.8, "B2GP-PLYP-D3(BJ)": 8.99, "CCSD(T)": 9.06}, {"member": "TiCl3", "note": "CCSD(T) is unsure, since its triples move it by 0.73 eV for this value.", "ωB97M-V": 9.18, "PBE0-D3(BJ)": 8.98, "r²SCAN-D4": 8.67, "B2GP-PLYP-D3(BJ)": 8.76, "CCSD(T)": 8.86}], "agreement": {"margin": 0.05, "all methods": {"on_each_member's_sign": {"agree": 4, "disagree": 0}, "on_each_pair's_order": {"agree": 6, "disagree": 0}}, "PBE0-D3(BJ) against ωB97M-V": {"on_each_member's_sign": {"agree": 4, "disagree": 0}, "on_each_pair's_order": {"agree": 6, "disagree": 0}, "mean_difference": -0.155, "mean_absolute_difference_as_percent_of_the_mean_size": 1.7, "mean_absolute_difference_in_changes_between_members_as_percent_of_their_mean_size": 35.4}, "r²SCAN-D4 against ωB97M-V": {"on_each_member's_sign": {"agree": 4, "disagree": 0}, "on_each_pair's_order": {"agree": 6, "disagree": 0}, "mean_difference": -0.475, "mean_absolute_difference_as_percent_of_the_mean_size": 5.1, "mean_absolute_difference_in_changes_between_members_as_percent_of_their_mean_size": 31.2}, "B2GP-PLYP-D3(BJ) against ωB97M-V": {"on_each_member's_sign": {"agree": 4, "disagree": 0}, "on_each_pair's_order": {"agree": 6, "disagree": 0}, "mean_difference": -0.26, "mean_absolute_difference_as_percent_of_the_mean_size": 2.8, "mean_absolute_difference_in_changes_between_members_as_percent_of_their_mean_size": 108.3}, "CCSD(T) against ωB97M-V": {"on_each_member's_sign": {"agree": 4, "disagree": 0}, "on_each_pair's_order": {"agree": 6, "disagree": 0}, "mean_difference": -0.193, "mean_absolute_difference_as_percent_of_the_mean_size": 2.1, "mean_absolute_difference_in_changes_between_members_as_percent_of_their_mean_size": 88.5}}}, {"quantity": "the adiabatic electron affinity, in eV", "methods_and_checks": ["Single points in PySCF, in a triple-zeta basis with diffuse functions (quadruple zeta for CCSD(T)), on ωB97X-D3(BJ) structures, with a shared spin–orbit shift and, unless the value is vertical, zero-point energy. A member may never have been made. Each ion has the lowest form that any start reached. Other isomers weren't searched for, and may lie lower. The check that follows covers only the members that are marked as within it. On 36 measured adiabatic electron affinities of transition metals' compounds (mostly oxides and carbonyls, with only two halides), ωB97M-V is off by a mean of 0.20 eV (9.8%), which passes the limit of 12% that was set beforehand, as do its trends."], "members": [{"member": "TiF3", "note": "In the reference determinant of CCSD(T), TiF3⁻ is a mixture of spins (⟨S²⟩ is 0.57, against 0.00 for a pure singlet), which makes CCSD(T) less sure.", "ωB97M-V": 1.07, "PBE0-D3(BJ)": 0.89, "r²SCAN-D4": 0.86, "B2GP-PLYP-D3(BJ)": 0.92, "CCSD(T)": 0.98}, {"member": "TiF2Cl", "note": "The singlet of TiF2Cl⁻ lies too close to its triplet to be sure of its spin.", "ωB97M-V": 1.45, "PBE0-D3(BJ)": 1.41, "r²SCAN-D4": 1.24, "B2GP-PLYP-D3(BJ)": 1.38, "CCSD(T)": 1.33}, {"member": "TiFCl2", "ωB97M-V": 1.84, "PBE0-D3(BJ)": 1.75, "r²SCAN-D4": 1.57, "B2GP-PLYP-D3(BJ)": 1.72, "CCSD(T)": 1.68}, {"member": "TiCl3", "ωB97M-V": 2.18, "PBE0-D3(BJ)": 2.04, "r²SCAN-D4": 1.84, "B2GP-PLYP-D3(BJ)": 2.0, "CCSD(T)": 1.96}], "agreement": {"margin": 0.05, "all methods": {"on_each_member's_sign": {"agree": 4, "disagree": 0}, "on_each_pair's_order": {"agree": 6, "disagree": 0}}, "PBE0-D3(BJ) against ωB97M-V": {"on_each_member's_sign": {"agree": 4, "disagree": 0}, "on_each_pair's_order": {"agree": 6, "disagree": 0}, "mean_difference": -0.113, "mean_absolute_difference_as_percent_of_the_mean_size": 6.9, "mean_absolute_difference_in_changes_between_members_as_percent_of_their_mean_size": 12.6}, "r²SCAN-D4 against ωB97M-V": {"on_each_member's_sign": {"agree": 4, "disagree": 0}, "on_each_pair's_order": {"agree": 6, "disagree": 0}, "mean_difference": -0.258, "mean_absolute_difference_as_percent_of_the_mean_size": 15.7, "mean_absolute_difference_in_changes_between_members_as_percent_of_their_mean_size": 12.1}, "B2GP-PLYP-D3(BJ) against ωB97M-V": {"on_each_member's_sign": {"agree": 4, "disagree": 0}, "on_each_pair's_order": {"agree": 6, "disagree": 0}, "mean_difference": -0.13, "mean_absolute_difference_as_percent_of_the_mean_size": 8.0, "mean_absolute_difference_in_changes_between_members_as_percent_of_their_mean_size": 9.7}, "CCSD(T) against ωB97M-V": {"on_each_member's_sign": {"agree": 4, "disagree": 0}, "on_each_pair's_order": {"agree": 6, "disagree": 0}, "mean_difference": -0.148, "mean_absolute_difference_as_percent_of_the_mean_size": 9.0, "mean_absolute_difference_in_changes_between_members_as_percent_of_their_mean_size": 11.6}}}, {"quantity": "the peak of the total cross section for ionisation by electrons, in Å²", "methods_and_checks": ["The binary-encounter-Bethe (BEB) model, on PySCF's Hartree–Fock orbitals with its threshold moved to DFT's ionisation energy, or on G₀W₀'s levels from ωB97X-D3(BJ). Both have core potentials beyond Ne. On 1 measured peak cross section of a transition metal's compound, BEB on Hartree–Fock's levels is off by 0.30 Å² (2.0%), but that is too few to judge."], "members": [{"member": "TiF3", "BEB on Hartree–Fock's levels": 5.73, "BEB on G₀W₀'s levels": 6.9}, {"member": "TiF2Cl", "BEB on Hartree–Fock's levels": 7.67, "BEB on G₀W₀'s levels": 8.91}, {"member": "TiFCl2", "BEB on Hartree–Fock's levels": 9.8, "BEB on G₀W₀'s levels": 11.1}, {"member": "TiCl3", "BEB on Hartree–Fock's levels": 12.0, "BEB on G₀W₀'s levels": 13.5}], "agreement": {"BEB on G₀W₀'s levels against BEB on Hartree–Fock's levels": {"on_each_member's_sign": {"agree": 4, "disagree": 0}, "on_each_pair's_order": {"agree": 6, "disagree": 0}, "mean_difference": 1.3, "mean_absolute_difference_as_percent_of_the_mean_size": 14.8, "mean_absolute_difference_in_changes_between_members_as_percent_of_their_mean_size": 5.0}}}, {"quantity": "the mean static electronic polarisability, in Å³", "methods_and_checks": ["ωB97M-V without its VV10 term, in PySCF, with all electrons in x2c-TZVPPall and diffuse functions. The polarisability is the electronic part alone, from the dipole in small static fields. The check that follows covers only the members that are marked as within it. On 16 measured polarisabilities (of hydrides, halides, three metallocenes and OsO4), ωB97M-V is off by a mean of 0.31 Å³ (3.6%), which passes the limit of 6% that was set beforehand, as do its trends."], "members": [{"member": "TiF3", "ωB97M-V": 4.68}, {"member": "TiF2Cl", "ωB97M-V": 6.83}, {"member": "TiFCl2", "ωB97M-V": 9.08}, {"member": "TiCl3", "ωB97M-V": 11.4}]}]}